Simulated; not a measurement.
{"formula": "BaPd2F8", "space_group": "C2/m", "property": "relaxed structure and formation energy", "method": {"name": "r²SCAN", "program": "dft", "known_error": "On oxides and halides in our tests, it missed measured formation enthalpies by 0.07 eV per atom and volumes by 1% on average. Its competing phases and elements may have used any of our builds. Put on one zero, their energies agreed within 0.13 meV per atom in nine of ten, but about one magnetic run in fifty ended in another state."}, "notes": ["The hull is built from a list of measured and predicted phases of these elements, in the same method. Most of those were relaxed by a learned potential and then loosely by DFT, which in a few left the potential's cell as it was.", "In our tests the cohesive energies of 22 transition metals missed by 0.4 eV per atom on average, and a compound carries its elements' errors in proportion.", "A label such as F1 counts that element's sites, in the structure's order.", "The formation energy is relative to bcc Ba, fcc Pd (ferromagnetic in r²SCAN, unlike the real metal; the moments lower that metal by about 10 meV per Pd atom) and F₂ molecules.", "Our list of phases has no other structure of this formula, so none was compared.", "Its gap is called direct or indirect in the zone of the magnetic cell, which is twice as large as the crystal's primitive cell and folds its bands.", "r²SCAN can choose the wrong magnetic order, or give one to a crystal that really has none."], "caution": "Some of these results are doubtful; see the notes after them.", "structure": {"cell": {"a": 9.693, "b": 8.212, "c": 4.459, "beta": 102.21}, "sites": [["Ba", "2a", 0, 0, 0], ["Pd", "4i", 0.381, 0, 0.7084], ["F", "4i", 0.1762, 0, 0.6324], ["F", "4i", 0.4045, 0, 0.2179], ["F", "8j", 0.1159, 0.2664, 0.2796]], "relaxed_in": "r²SCAN", "before_relaxation": {"source": "a calculated one from the Alexandria database", "space_group": "C2/m", "cell": {"a": 10.154, "b": 8.199, "c": 4.478, "beta": 99.09}, "sites": [["Ba", "2a", 0, 0, 0], ["Pd", "4i", 0.3838, 0, 0.7185], ["F", "4i", 0.1881, 0, 0.6616], ["F", "4i", 0.4101, 0, 0.2276], ["F", "8j", 0.1142, 0.2613, 0.2745]]}}, "values": {"formation_energy_eV_per_atom": -2.18, "energy_above_hull_meV_per_atom": 106, "cohesive_energy_eV_per_atom": 3.75, "band_gap_eV": 1.36, "gap_is_direct": false, "least_direct_gap_eV": 1.37, "density_g_per_cm3": 4.81, "volume_Å3_per_atom": 15.77, "magnetic_order": "antiferromagnetic", "kind_of_order_is_decided_in_this_method": true, "net_moment_μB_per_formula_unit": 0.0, "dimensions_of_bonding": 3, "is_polar": false, "nearest_neighbours_Å": {"Pd–F": 1.92, "Ba–F": 2.61}, "neighbours": {"Ba": "8 F (2 at 2.61, 4 at 2.65 and 2 at 2.97 Å) [distorted BaF₈ hexagonal bipyramid]", "Pd": "6 F at 1.92 to 2.25 Å [PdF₆ octahedron, uneven bonds, angles 81 to 98°]", "F1": "1 Pd at 1.94 Å and 2 Ba at 2.61 and 2.97 Å", "F2": "3 Pd (1 at 2.04, 1 at 2.23 and 1 at 2.25 Å)", "F3": "1 Pd at 1.92 Å and 1 Ba at 2.65 Å"}, "shortest_distances_of_other_pairs_Å": {"Pd–Pd": 3.09}, "lowest_mixture_of_other_formulas": [{"formula": "BaPdF6", "space_group": "R-3m", "share_of_atoms": 0.727, "formation_energy_eV_per_atom": -2.614, "structure_is_by_analogy": true}, {"formula": "PdF2", "space_group": "Pa-3", "share_of_atoms": 0.273, "formation_energy_eV_per_atom": -1.412, "structure_is_from": "the Materials Project"}], "energy_above_that_mixture_meV_per_atom": 106}, "notes_on_the_results": {"notes": ["DFT reaches this structure both by itself and after a learned potential has taken the relaxation's first steps. No distortion of lower symmetry was looked for, except any that an order of spins or orbitals brings, so the crystal may be unstable against one.", "Through its 8 F, Ba shares edges with 2 Ba, and corners with 8 Pd. Through its 6 F, Pd shares edges with 2 Pd, and corners with 4 Ba and 2 Pd (Pd–F–Pd 169°).", "The PdF₂ in the mixture lies 2 meV per atom below its usual form, which is in space group P4_2/mnm (COD 2310524).", "Without a U, the gap in r²SCAN of a compound with moments on an open d shell can be several times too narrow."]}, "run_times": {"relaxation_and_ground_state": ["The learned potential PET-MAD, first guess at the structure, which DFT may not use (11 atoms): 14 s on 4 vCPUs (AMD EPYC).", "r²SCAN single point, 7 runs (11 atoms): from 13 s (60 k-points, spin-polarised) to 25 s (64 k-points, spin-polarised) on 4 vCPUs (AMD EPYC), summing to 1.9 min.", "r²SCAN single point, 16 runs: from 8 s (22 atoms, 80 k-points, spin-polarised, light settings) to 23 s (22 atoms, 96 k-points, spin-polarised, light settings) on 16 vCPUs (AMD EPYC), summing to 3.6 min.", "r²SCAN relaxation, 9 runs: from 7 s (11 atoms, 90 k-points, 2 steps) to 35 s (11 atoms, 252 k-points, spin-polarised, 8 steps) on 16 vCPUs (AMD EPYC), summing to 3.0 min.", "r²SCAN single point with band energies, 3 runs (22 atoms, 120 k-points, spin-polarised): from 30 s (bands at 15 k-points) to 51 s (bands at 82 k-points) on 16 vCPUs (AMD EPYC), summing to 2.2 min.", "Together these used 2.5 vCPU-hours."]}}